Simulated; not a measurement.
{"title": "The resistivity that dilute C adds to Al3Hf", "method": "Plane-wave PAW DFT in our DFT code, at 570 eV with a Fermi–Dirac smearing of 0.1 eV. In a small cell of 64 sites, r²SCAN relaxed each defect from one or more shaken starts with no symmetry, and the lowest end was searched for lower electronic and magnetic states in each functional but LAK, which is run without spin, and only where r²SCAN finds no moment. A moment that gains under 0.01 eV is dropped. That form, and up to two within 0.2 eV of it, were then relaxed with their symmetry held in a large cell of 256 sites at the crystal's own lattice, which chose between them. The resistivity is that of a lone defect in the infinite metal, to all orders in the large cell's self-consistent potential (on 3×3×3 k-points), and is averaged over its equivalent sites and orientations. One at.% is one defect for each 100 of the crystal's atoms. At the Al site 4d, a separate search in that small cell began with the guest in holes beside the empty site, or in the place of an unlike neighbour that had moved onto it. A few of its lowest new ends were further starts, and were ranked in the large cell too. One is taken if it's lower by about 0.02 eV or more. PBEsol, RPBE and LAK take the same structure, scaled to their own volume of the crystal. It's the cold, dilute limit, with no phonons, clusters or Kondo effect, and with no spin–orbit coupling unless that is named.", "our tests": "In our r²SCAN tests on about ten symmetric defects in six good metals, a denser mesh or a smearing of 0.04 eV changed the resistivity by at most 2%, and a cell of half the size by at most 4% (or 5% for one very weak scatterer). On 28 impurities' places, about twice as many fresh starts of the same kinds found nothing lower by more than about 0.01 eV, but other kinds of start often did. The functionals' spread is no bound on the error. Every guest between the sites also had a separate search, which began with it in a host atom's place. That found a lower form for about one in twelve, all in compounds, and their records give that form or tell of it. About half of all the guests between the sites also had a wider search in VASP, which led to a form lower than ours for about 4% of them, so some of the rest probably have one too. Where H, B, C, N, O, F, P, S, Cl or Ar stands for a host atom, it was also searched from farther off that site. That found a lower form or pair at about one site in five, as their records say. Other guests had that search only in a few roomy hosts. About 600 of the searched sites also had a wider search in VASP, which led to a still lower form or pair at about 4% of them, so some of the rest probably have one too.", "lab check": "This method passed its lab check on elemental metals. The main method differed from the measured residual resistivities of 67 solutes and vacancies, in 12 elemental metals, by 30% on average, where our limit for passing is 35%. The 6 vacancies were off by a factor of 1.6 on average (5 too high), and the 12 solutes in cobalt by a factor of 1.6 on average (11 too low). The worst was a magnetic solute, too low by a factor of 4.9 in r²SCAN, but within a quarter in three other functionals. The main method differed from 6 less certain values, among them Ru's only two, by a factor of 2.3 on average. We found no measurement for Rh, Ir or a compound.", "host": {"formula": "Al3Hf", "structure": "D022", "space group": "I4/mmm (139)", "a, b and c in r²SCAN, Å": [3.923, 3.923, 8.852]}, "defects": [{"defect": "C between the sites", "the added resistivity in the dilute limit, in µΩ·cm per at.%, as a mean over directions": {"r²SCAN": 5.23, "PBEsol": 5.39, "RPBE": 5.26, "LAK": 5.26}, "the methods' range, as % of their mean": 3, "that resistivity along each axis, in r²SCAN": {"a": 4.75, "c": 6.19}, "that resistivity from the small cell, in r²SCAN": {"relaxed": 5.69, "relaxed, with spin–orbit coupling": 5.99}, "the relaxed defect, in r²SCAN": {"nearest atoms' distances from it, Å (and those of their sites in the perfect crystal)": ["2 Al at 2.00 (1.96)", "2 Hf at 2.11 (1.96)", "2 Al at 2.22 (2.21)"], "largest move of a host atom, Å": 0.15, "swelling of the crystal at a fixed number of sites, Å³, from the stress": 7.6, "Bader charge, e": -3.04, "host atoms' median Bader charges, e": {"Hf": 0.73}}, "search": {"starts": 7, "of which ended in this form": 3, "next lowest ends, in r²SCAN": [{"eV higher, in the small cell": 0.96, "nearest atoms": {"Al": 5, "Hf": 1}, "shortest distance, Å": 2.06}]}}, {"defect": "C beside a vacancy on the Hf site", "the added resistivity in the dilute limit, in µΩ·cm per at.%, as a mean over directions": {"r²SCAN": 32.0, "PBEsol": 32.5, "RPBE": 32.2, "LAK": 31.1}, "the methods' range, as % of their mean": 4, "that resistivity along each axis, in r²SCAN": {"a": 29.3, "c": 37.6}, "that resistivity from the small cell, in r²SCAN": {"relaxed": 31.4, "with the host's atoms left on their sites": 35.1, "relaxed, with spin–orbit coupling": 31.8}, "the relaxed defect, in r²SCAN": {"nearest atoms' distances from it, Å (and those of their sites in the perfect crystal)": ["2 Al at 1.95 (1.96)", "2 Al at 2.15 (2.22)", "1 Hf at 2.15 (2.08)"], "largest move of a host atom, Å": 0.22, "distance from the site's middle, Å": 1.85, "swelling of the crystal at a fixed number of sites, Å³, from the stress": -1.3, "Bader charge, e": -2.99, "host atoms' median Bader charges, e": {"Hf": 0.73}}, "search": {"starts": 6, "of which ended in this form": 2, "next lowest ends, in r²SCAN": [{"eV higher, in the small cell": 0.44, "nearest atoms": {"Al": 5, "Hf": 1}, "shortest distance, Å": 2.0}, {"eV higher, in the small cell": 1.09, "nearest atoms": {"Al": 6}, "shortest distance, Å": 2.04}, {"eV higher, in the small cell": 1.48, "nearest atoms": {"Al": 5, "Hf": 1}, "shortest distance, Å": 1.98}]}, "doubts": ["Some of these results are doubtful; see the notes after them."], "notes_on_the_results": {"doubts": ["In r²SCAN it lies 0.3 eV above two separate defects, C between the sites and a vacancy on the Hf site, so it's probably only metastable against parting into those."]}}, {"defect": "C on the Al site 2b", "the added resistivity in the dilute limit, in µΩ·cm per at.%, as a mean over directions": {"r²SCAN": 29.7, "PBEsol": 30.2, "RPBE": 29.6, "LAK": 28.6}, "the methods' range, as % of their mean": 5, "that resistivity along each axis, in r²SCAN": {"a": 30.6, "c": 28.1}, "that resistivity from the small cell, in r²SCAN": {"relaxed": 29.5, "with the host's atoms left on their sites": 2.47, "relaxed, with spin–orbit coupling": 29.9}, "the relaxed defect, in r²SCAN": {"nearest atoms' distances from it, Å (and those of their sites in the perfect crystal)": ["4 Hf at 2.34 (2.77)"], "largest move of a host atom, Å": 0.44, "swelling of the crystal at a fixed number of sites, Å³, from the stress": -7.9, "Bader charge, e": -1.62, "host atoms' median Bader charges, e": {"Hf": 0.73}}, "search": {"starts": 6, "of which ended in this form": 6}}, {"defect": "C in a hole 2.4 Å from a vacancy on the Al site 4d", "the added resistivity in the dilute limit, in µΩ·cm per at.%, as a mean over directions": {"r²SCAN": 26.4, "PBEsol": 25.9, "RPBE": 26.1, "LAK": 26.0}, "the methods' range, as % of their mean": 2, "that resistivity along each axis, in r²SCAN": {"a": 25.9, "c": 27.3}, "that resistivity from the small cell, in r²SCAN": {"relaxed": 25.7, "with the host's atoms left on their sites": 28.7, "relaxed, with spin–orbit coupling": 26.1}, "the relaxed defect, in r²SCAN": {"nearest atoms' distances from it, Å (and those of their sites in the perfect crystal)": ["2 Al at 1.99 (1.97)", "1 Al at 2.06 (2.02)", "2 Hf at 2.11 (1.97)"], "largest move of a host atom, Å": 0.28, "distance from the site's middle, Å": 2.41, "swelling of the crystal at a fixed number of sites, Å³, from the stress": 7.8, "Bader charge, e": -2.81, "host atoms' median Bader charges, e": {"Hf": 0.73}}, "search": {"starts": 7, "of which ended in this form": 1, "next lowest ends, in r²SCAN": [{"eV higher, in the large cell": 1.01, "nearest atoms": {"Al": 4, "Hf": 1}, "shortest distance, Å": 2.07}, {"eV higher, in the small cell": 1.65, "nearest atoms": {"Hf": 3, "Al": 3}, "shortest distance, Å": 2.09}]}}], "where it sits": {"about": "Each place's energy over the lowest one's, in eV, with any host atom that it replaces returned to the crystal. Vibrations are left out, and this doesn't say how much dissolves. The energies depend on the host's chemical potentials, and are given at the two outer bounds, where one of its own point defects costs nothing. A compound that forms a second phase first can stop an eV or more short of either. A functional is left out if those defects lack it, or if in it they would form by themselves. A place that is lowest at both bounds is lowest at any composition, and otherwise these don't settle it.", "at the bound that is rich in Al": {"between the sites": {"r²SCAN": 0.0, "PBEsol": 0.0, "RPBE": 0.0}, "beside a vacancy on the Hf site": {"r²SCAN": 0.7, "PBEsol": 0.84, "RPBE": 0.65}, "on the Al site 2b": {"r²SCAN": 1.67, "PBEsol": 1.5, "RPBE": 1.44}, "in a hole 2.4 Å from a vacancy on the Al site 4d": {"r²SCAN": 2.48, "PBEsol": 2.53, "RPBE": 2.21}}, "at the bound that is rich in Hf": {"between the sites": {"r²SCAN": 0.0, "PBEsol": 0.0, "RPBE": 0.0}, "beside a vacancy on the Hf site": {"r²SCAN": 3.12, "PBEsol": 3.06, "RPBE": 2.81}, "on the Al site 2b": {"r²SCAN": 0.86, "PBEsol": 0.77, "RPBE": 0.72}, "in a hole 2.4 Å from a vacancy on the Al site 4d": {"r²SCAN": 1.68, "PBEsol": 1.79, "RPBE": 1.49}}, "halfway between those": {"between the sites": {"r²SCAN": 0.0, "PBEsol": 0.0, "RPBE": 0.0}, "beside a vacancy on the Hf site": {"r²SCAN": 1.91, "PBEsol": 1.95, "RPBE": 1.73}, "on the Al site 2b": {"r²SCAN": 1.26, "PBEsol": 1.14, "RPBE": 1.08}, "in a hole 2.4 Å from a vacancy on the Al site 4d": {"r²SCAN": 2.08, "PBEsol": 2.16, "RPBE": 1.85}}}, "series": ["The resistivity of C between the sites in conductors for wiring", "The resistivity of foreign atoms between the sites of Al3Hf", "The resistivity of C in place of an atom in conductors for wiring", "The resistivity of foreign atoms on the Hf site of Al3Hf", "The resistivity of foreign atoms on the Al site 2b of Al3Hf", "The resistivity of foreign atoms on the Al site 4d of Al3Hf"], "structures, in r²SCAN": {"crystal": {"primitive vectors, Å": [[0.0, -3.923, 0.0], [-3.923, 0.0, 0.0], [1.9615, -1.9615, -4.4261]], "atoms, Å": ["Hf 0 0 0", "Al -1.9615 -1.9615 0", "Al 0 -1.9615 -2.213", "Al -1.9615 -3.923 -2.213"], "supercell, in primitive vectors": [[2, -2, -4], [-3, -1, -2], [1, 3, -2]]}, "C between the sites": {"place in the crystal, Å": [-1.962, 0.0, 0.0], "nearest atoms, from there": ["C 0 0 0", "Al 0 -1.999 0", "Al 0 1.999 0", "Hf 2.114 0 0", "Hf -2.114 0 0", "Al 0 0 2.223", "Al 0 0 -2.223", "Al -2.012 1.973 2.229", "Al -2.012 -1.973 2.229", "Al 2.012 -1.973 -2.229", "Al 2.012 1.973 2.229", "Al 2.012 1.973 -2.229", "Al -2.012 1.973 -2.229", "Al 2.012 -1.973 2.229", "Al -2.012 -1.973 -2.229", "Hf 1.977 -3.916 0", "Hf -1.977 -3.916 0", "Hf 1.977 3.916 0", "Hf -1.977 3.916 0", "Al 3.987 2.013 0", "Al -3.987 2.013 0", "Al 3.987 -2.013 0", "Al -3.987 -2.013 0", "Al 0 -3.92 2.207", "Al 0 3.92 2.207", "Al 0 3.92 -2.207", "Al 0 -3.92 -2.207"]}, "C beside a vacancy on the Hf site": {"place in the crystal, Å": [0.0, 0.0, 0.0], "nearest atoms, from there": ["C -1.846 0 0", "Al 1.797 1.816 0", "Al 1.797 -1.816 0", "Al -1.782 -1.954 0", "Al -1.782 1.954 0", "Al -1.936 0 2.145", "Al -1.936 0 -2.145", "Al 2.017 0 -2.221", "Al 2.017 0 2.221", "Al 0.045 -2.066 -2.23", "Al 0.045 2.066 2.23", "Al 0.045 2.066 -2.23", "Al 0.045 -2.066 2.23", "Hf 3.922 0 0", "Hf 0.038 -3.973 0", "Hf 0.038 3.973 0", "Hf -3.994 0 0", "Al 0.021 0 4.365", "Al 0.021 0 -4.365", "Al 3.926 1.971 2.208", "Al 3.926 1.971 -2.208", "Al 3.926 -1.971 2.208", "Al 3.926 -1.971 -2.208", "Al -1.967 -3.937 2.196", "Al -1.967 3.937 2.196", "Al -1.967 3.937 -2.196", "Al -1.967 -3.937 -2.196"]}, "C on the Al site 2b": {"place in the crystal, Å": [-1.962, -1.962, 0.0], "nearest atoms, from there": ["C 0 0 0", "Hf 1.653 -1.653 0", "Hf -1.653 -1.653 0", "Hf 1.653 1.653 0", "Hf -1.653 1.653 0", "Al 0 -1.956 2.363", "Al 0 1.956 2.363", "Al -1.956 0 2.363", "Al 1.956 0 -2.363", "Al 0 -1.956 -2.363", "Al 0 1.956 -2.363", "Al 1.956 0 2.363", "Al -1.956 0 -2.363", "Al 0 -3.9 0", "Al 0 3.9 0", "Al 3.9 0 0", "Al -3.9 0 0", "Hf 0 0 4.49", "Hf 0 0 -4.49"]}, "C in a hole 2.4 Å from a vacancy on the Al site 4d": {"place of the site that lost its atom, Å": [0.0, -1.962, -2.213], "nearest atoms, from there": ["C 0 0 -2.408", "Al 0 -1.93 -1.934", "Al 0 1.93 -1.934", "Al -2.034 -1.971 0.034", "Al 2.034 1.971 0.034", "Al -2.034 1.971 0.034", "Al 2.034 -1.971 0.034", "Al -1.964 0 2.11", "Al 1.964 0 2.11", "Hf 0 -1.951 2.195", "Hf 0 1.951 2.195", "Hf -2.101 0 -2.226", "Hf 2.101 0 -2.226", "Al 0 -3.911 0.031", "Al 0 3.911 0.031", "Al 3.972 0 0.018", "Al -3.972 0 0.018", "Al 0 0 4.414", "Al 0 0 -4.471", "Hf 1.963 -3.894 -2.208", "Hf -1.963 -3.894 -2.208", "Hf -1.963 3.894 -2.208", "Hf 1.963 3.894 -2.208", "Al -1.967 -3.917 2.235", "Al 1.967 -3.917 2.235", "Al 1.967 3.917 2.235", "Al -1.967 3.917 2.235"]}}, "run_times": ["r²SCAN relaxation of the perfect crystal in our DFT code (4 atoms): 13 s on 8 vCPUs (AMD EPYC).", "r²SCAN relaxations from several starts, without symmetry, in our DFT code, 5 runs (64 to 65 atoms): 361 to 2,103 s each on 16 vCPUs (AMD EPYC, AMD EPYC 9755, Intel Xeon 6975P-C).", "r²SCAN search for lower electronic states in our DFT code, 4 runs (64 to 65 atoms): 264 to 624 s each on 16 vCPUs (AMD EPYC, Intel Xeon, Intel Xeon 6975P-C).", "PBEsol stresses of the perfect crystal, for its volume, in our DFT code (4 atoms): 16 s on 8 vCPUs (AMD EPYC).", "PBEsol search for lower electronic states in our DFT code, 4 runs (64 to 65 atoms): 125 to 225 s each on 16 vCPUs (AMD EPYC, Intel Xeon 6975P-C, Intel Xeon Platinum 8488C).", "RPBE stresses of the perfect crystal, for its volume, in our DFT code (4 atoms): 17 s on 8 vCPUs (AMD EPYC).", "RPBE search for lower electronic states in our DFT code, 4 runs (64 to 65 atoms): 112 to 278 s each on 16 vCPUs (AMD EPYC).", "r²SCAN relaxation in our DFT code, 2 runs (256 to 257 atoms): 439 to 554 s each on 16 vCPUs (AMD EPYC 9755, Intel Xeon).", "r²SCAN residual resistivity in our DFT code, 9 runs (64 to 257 atoms): 56 to 780 s each on 16 vCPUs (AMD EPYC, AMD EPYC 9755, Intel Xeon, Intel Xeon 6975P-C).", "PBEsol residual resistivity in our DFT code, 2 runs (256 to 257 atoms): 291 to 678 s each on 16 vCPUs (AMD EPYC, Intel Xeon 6975P-C).", "RPBE residual resistivity in our DFT code, 2 runs (256 to 257 atoms): 303 to 913 s each on 16 vCPUs (AMD EPYC, Intel Xeon Platinum 8488C).", "LAK stresses of the perfect crystal, for its volume, in our DFT code (4 atoms): 22 s on 8 vCPUs (AMD EPYC).", "LAK residual resistivity in our DFT code, in which at least one calculation stopped for want of memory, 3 runs: 131 to 706 s each on 16 vCPUs (AMD EPYC, AMD EPYC 9755).", "LAK residual resistivity in our DFT code, 3 runs (256 to 257 atoms): 31 to 41 s each on one H100.", "r²SCAN+SOC residual resistivity in our DFT code, 4 runs (64 to 65 atoms): 438 to 832 s each on 16 vCPUs (AMD EPYC, AMD EPYC 9755, Intel Xeon, Intel Xeon 6975P-C).", "r²SCAN single point on the perfect supercell in our DFT code, 2 runs (64 to 256 atoms): 9 to 47 s each on 16 vCPUs (AMD EPYC).", "PBEsol single point on the perfect supercell in our DFT code (256 atoms): 60 s on 16 vCPUs (Intel Xeon).", "RPBE single point on the perfect supercell in our DFT code (256 atoms): 79 s on 16 vCPUs (Intel Xeon 6975P-C).", "r²SCAN stresses of the perfect crystal, for its volume, in our DFT code (4 atoms): 22 s on 8 vCPUs (Intel Xeon).", "r²SCAN relaxation in our DFT code, in which at least one calculation stopped for want of memory, 3 runs: 209 to 2,384 s each on 16 vCPUs (AMD EPYC, Intel Xeon, Intel Xeon 6975P-C).", "r²SCAN relaxation in our DFT code, 3 runs (256 atoms): 29 to 41 s each on one H100.", "r²SCAN residual resistivity in our DFT code, in which at least one calculation stopped for want of memory, 2 runs: 589 to 2,383 s each on 16 vCPUs (AMD EPYC, Intel Xeon).", "r²SCAN residual resistivity in our DFT code, 2 runs (256 atoms): 33 to 41 s each on one H100.", "PBEsol residual resistivity in our DFT code, in which at least one calculation stopped for want of memory, 2 runs: 400 to 615 s each on 16 vCPUs (AMD EPYC, Intel Xeon 6975P-C).", "PBEsol residual resistivity in our DFT code, 2 runs (256 atoms): 28 to 30 s each on one H100.", "RPBE residual resistivity in our DFT code, in which at least one calculation stopped for want of memory, 2 runs: 357 to 368 s each on 16 vCPUs (AMD EPYC).", "RPBE residual resistivity in our DFT code, 2 runs (256 atoms): 32 to 35 s each on one H100.", "LAK residual resistivity in our DFT code (256 atoms): 673 s on 16 vCPUs (AMD EPYC 9755)."]}